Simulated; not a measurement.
{"formula": "K2Si2O5", "space_group": "Cc", "property": "relaxed structure and ground state", "method": {"name": "BLYP", "program": "dft", "in_general": "The crystal is relaxed with density functional theory in a plane-wave PAW code, using BLYP, a GGA functional, with spin. DFT starts from a learned potential's guess (PET-MAD or PET-OMat) where that lies near the starting structure, and from the starting structure too where the guess goes far. A few collinear magnetic orders are tried wherever a moment survives, and the relaxation keeps the starting symmetry unless such an order lowers it. All this is at 0 K, for perfectly ordered crystals, without zero-point energy, spin–orbit coupling, a Hubbard U or long-range dispersion forces."}, "values": {"volume_Å3_per_atom": 16.54, "density_g_per_cm3": 2.39, "formation_energy_eV_per_atom": -2.601, "band_gap_eV": 4.26, "least_direct_gap_eV": 4.26, "magnetic_order": "none"}, "structure": {"cell": {"a": 17.048, "b": 11.505, "c": 10.217, "beta": 116.92}, "sites": [["K", "4a", 0, 0.0155, 0], ["K", "4a", 0.034, 0.2246, 0.7558], ["K", "4a", 0.0646, 0.4727, 0.9192], ["K", "4a", 0.1642, 0.2212, 0.5856], ["K", "4a", 0.3238, 0.2348, -0.0189], ["K", "4a", 0.3686, 0.2449, 0.385], ["Si", "4a", 0.1064, 0.2735, 0.2001], ["Si", "4a", 0.2095, 0.0351, 0.3365], ["Si", "4a", 0.2213, 0.4841, 0.789], ["Si", "4a", 0.3362, 0.0126, 0.685], ["Si", "4a", 0.3429, 0.4774, 0.63], ["Si", "4a", 0.4517, 0.2513, 0.792], ["O", "4a", 0.043, 0.2948, 0.2849], ["O", "4a", 0.0504, 0.2429, 0.0318], ["O", "4a", 0.1323, 0.0529, 0.7489], ["O", "4a", 0.1679, 0.3764, 0.8045], ["O", "4a", 0.1612, 0.3973, 0.222], ["O", "4a", 0.1828, 0.1768, 0.3045], ["O", "4a", 0.2504, 0.0237, 0.5189], ["O", "4a", 0.2598, 0.4469, 0.6693], ["O", "4a", 0.2952, -0.0134, 0.8028], ["O", "4a", 0.3053, 0.4758, 0.4473], ["O", "4a", 0.3763, 0.1472, 0.7222], ["O", "4a", 0.3911, 0.4052, 0.2044], ["O", "4a", 0.4054, 0.086, 0.2029], ["O", "4a", 0.4098, 0.3616, 0.6744], ["O", "4a", 0.475, 0.2835, 0.9564]], "relaxed_in": "BLYP", "starting_structure": "a measured one from the Crystallography Open Database", "before_relaxation": {"space_group": "Cc", "cell": {"a": 16.322, "b": 11.243, "c": 9.919, "beta": 115.97}, "sites": [["K", "4a", 0, 0.0149, 0], ["K", "4a", 0.0161, 0.2396, 0.7638], ["K", "4a", 0.0547, 0.4792, 0.95], ["K", "4a", 0.1553, 0.2254, 0.6055], ["K", "4a", 0.3037, 0.2333, 0.0013], ["K", "4a", 0.3578, 0.2432, 0.4129], ["Si", "4a", 0.1009, 0.27, 0.2184], ["Si", "4a", 0.1951, 0.0246, 0.3571], ["Si", "4a", 0.2157, 0.486, 0.8062], ["Si", "4a", 0.3231, 0.0186, 0.7031], ["Si", "4a", 0.3374, 0.4822, 0.6475], ["Si", "4a", 0.4413, 0.2522, 0.8048], ["O", "4a", 0.0373, 0.2969, 0.3052], ["O", "4a", 0.0428, 0.2431, 0.0485], ["O", "4a", 0.1147, 0.0592, 0.7687], ["O", "4a", 0.1551, 0.384, 0.8209], ["O", "4a", 0.1637, 0.3885, 0.2445], ["O", "4a", 0.1739, 0.1672, 0.3204], ["O", "4a", 0.2318, 0.0157, 0.5409], ["O", "4a", 0.2513, 0.4411, 0.6821], ["O", "4a", 0.2847, 0.0087, 0.8315], ["O", "4a", 0.3049, 0.4824, 0.4651], ["O", "4a", 0.3608, 0.1557, 0.713], ["O", "4a", 0.3781, 0.3965, 0.2247], ["O", "4a", 0.3949, 0.0816, 0.2278], ["O", "4a", 0.411, 0.3718, 0.6987], ["O", "4a", 0.4587, 0.2742, 0.9705]]}}, "measured": ["Measured at 150 K: a = 16.322 Å, b = 11.243 Å, c = 9.919 Å and β = 115.97° (Acta Crystallographica B, 1998; COD 2003026). The relaxed volume is 9.2% larger. In the measured cell, the relaxed fractional coordinates put every atom within 0.29 Å of its measured place."], "notes_on_the_results": {"notes": ["Relaxed K₂Si₂O₅: space group Cc, 54 atoms in the primitive cell, 16.54 Å³ per atom, 2.39 g/cm³", "Neighbours: K1 has 6 O at 2.64 to 3.17 Å [1 more O at 3.45 Å]. K2 has 6 O at 2.61 to 2.96 Å [KO₆ octahedron, uneven bonds, angles 81 to 109°]. K3 has 6 O at 2.70 to 3.28 Å and 1 K at 3.23 Å [2 more O at 3.47 to 3.54 Å]. K4 has 8 O at 2.77 to 3.34 Å [1 more O at 3.57 Å]. K5 has 8 O (4 at 2.67 to 2.94 and 4 at 3.30 to 3.35 Å) [2 more O at 3.70 to 3.76 Å]. K6 has 9 O (7 at 2.76 to 3.04 and 2 at 3.57 to 3.61 Å), 1 K at 3.41 Å and 2 Si at 3.49 and 3.50 Å [2 more O at 3.84 to 3.86 Å]. Si1, Si2, Si3, Si4, Si5 and Si6 have 4 O at 1.58 to 1.68 Å [SiO₄ tetrahedron, angles 99 to 117°]. O1, O6, O8 and O14 have 2 Si at 1.67 to 1.68 Å (140 to 146° apart) and 2 K at 2.95 to 3.28 Å. O2, O4, O12, O13 and O15 have 1 Si at 1.58 to 1.59 Å and 4 K at 2.67 to 2.96 Å. O3 has 1 Si at 1.58 Å and 3 K (1 at 2.61, 1 at 2.64 and 1 at 2.77 Å). O5 has 2 Si at 1.66 Å (165° apart) and 1 K at 2.90 Å. O7 and O9 have 2 Si at 1.66 to 1.67 Å (150° apart) and 2 K (1 at 2.90 to 2.95 and 1 at 3.30 to 3.32 Å). O10 has 2 Si at 1.67 and 1.68 Å (144° apart) and 3 K (1 at 3.04, 1 at 3.12 and 1 at 3.35 Å). O11 has 2 Si at 1.66 and 1.67 Å (158° apart) and 4 K at 3.31 to 3.57 Å. The shortest Si–Si distance is 3.16 Å and K–Si 3.47 Å.", "Formation energy: −2.601 eV per atom, from bcc K (space group Im-3m), Si (space group Fd-3m) and O₂ molecules.", "Magnetism: no moments survive from a start with parallel spins.", "Band gap (BLYP): 4.26 eV, direct, at Γ."]}, "run_times": {"this_calculation": ["The learned potential PET-MAD, first guess at the structure, which DFT may not use (54 atoms): 21 s on 4 vCPUs (AMD EPYC).", "BLYP single point, 2 runs (54 atoms): 25 s (12 k-points, spin-polarised) and 27 s (48 k-points) on 16 vCPUs (AMD EPYC).", "BLYP relaxation (54 atoms, 12 k-points, 8 steps): 1.8 min on 16 vCPUs (Intel Xeon).", "BLYP single point with band energies, 2 runs (54 atoms, 12 k-points): 21 s (bands at 5 k-points) and 2.3 min (bands at 47 k-points) on 16 vCPUs (Intel Xeon).", "Together these used 86 vCPU-minutes."]}}